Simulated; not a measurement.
{"formula": "BaCrPuN4", "space_group": "P-1", "property": "band gap", "method": {"name": "HSE06, without phonons or spin–orbit coupling", "program": "dft", "known_error": "We have no test on such magnets, and in our tests on four magnetic dioxides of actinides HSE06 missed the measured gap by 0.3 eV on average."}, "notes": ["The least direct gap is taken within one spin.", "Spin–orbit coupling, which is left out, splits a partly filled f shell, and may change this gap markedly.", "Coordinates of k are in the reciprocal axes of the conventional cell.", "The remaining notes are on the crystal's structure and ground state.", "A partly filled 5f shell has several states in r²SCAN, and a calculation can end in one that is up to 0.1 eV per atom above the lowest, with another gap and another ranking of the magnetic orders. An order of the 5f electrons can distort a crystal far more here than it really does: in our tests it strained a cubic one by 3.5%.", "r²SCAN puts the filled 5f levels of plutonium too high and the empty ones too low, so the real gap may be much wider than r²SCAN's.", "r²SCAN can choose the wrong magnetic order, or give one to a crystal that really has none."], "caution": "The crystal's structure or ground state is in some doubt; see the notes after the results.", "values": {"band_gap_eV": 1.84, "gap_type": "indirect", "valence_top_at": "zone-boundary point k = (0.5, 0.5, 0)", "conduction_bottom_at": "zone-boundary point k = (0.5, 0, 0)", "least_direct_gap_eV": 1.95, "least_direct_gap_at": "zone-boundary point k = (0.5, 0, 0)", "band_gap_with_spin_orbit_eV": null}, "structure": {"cell": {"a": 5.616, "b": 5.739, "c": 7.416, "alpha": 72.39, "beta": 89.1, "gamma": 85.44}, "sites": [["Ba", "2i", 0.2493, 0.2111, 0.0749], ["Cr", "2i", 0.2562, 0.7302, 0.6713], ["Pu", "2i", 0.269, 0.2724, 0.5505], ["N", "2i", 0.0181, 0.5503, 0.6869], ["N", "2i", 0.24, 0.9275, 0.8102], ["N", "2i", 0.2887, 0.922, 0.4505], ["N", "2i", 0.4975, 0.4766, 0.2903]], "relaxed_in": "r²SCAN", "starting_structure": "a calculated one from the Alexandria database"}, "ground_state": {"method": "r²SCAN", "program": "dft", "energy_above_hull_meV_per_atom": 37, "band_gap_eV": 0.66, "band_gap_with_spin_orbit_eV": 0.56, "magnetic_order": "ferromagnetic", "kind_of_order_is_decided_in_this_method": false}, "notes_on_the_results": {"notes": ["Both edges belong to the majority spin.", "HSE06 with spin–orbit coupling isn't set up here for magnets. The change that the coupling makes in r²SCAN would leave a gap of 1.74 eV, but what it does to this partly filled shell there needn't hold in HSE06.", "The remaining notes are on the crystal's structure and ground state.", "The crystal's relaxation began in space group P2_1/m with 14 atoms in the primitive cell, and didn't keep that symmetry.", "The ground state's moments on plutonium are the spins alone, without the orbital moments that spin–orbit coupling brings. The real moments on plutonium, and their order, may be quite different, or they may vanish.", "The magnetic order is undecided, since an order that lay near or below parallel spins in rougher runs has no final run on this structure."]}, "run_times": {"this_property": ["HSE06 single point with band energies, 2 runs (14 atoms, 45 k-points, bands at 7 k-points, spin-polarised): 15 to 32 min each on 16 vCPUs (Intel Xeon).", "PBEsol+U single point, 2 runs (14 atoms, 18 k-points, spin-polarised): 31 to 67 s each on 4 vCPUs (Intel Xeon).", "PBEsol+U search for the lowest filling of the orbitals (14 atoms, 18 k-points, spin-polarised, light settings): 2.0 min on 4 vCPUs (Intel Xeon).", "Together these used 13 vCPU-hours."]}}